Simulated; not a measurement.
{"formula": "CsHP2O6", "space_group": "P-1", "property": "refractive index and optical absorption", "method": {"name": "r²SCAN by independent particles, moved to HSE06's gap, without excitons, local fields, phonons or spin–orbit coupling", "program": "dft", "known_error": "In our tests on 54 crystals with direct gaps over 1.2 eV, it missed the refractive index measured below the gap by 3% on average, while Abbe numbers were about a quarter too high, and absorption near the edge was often only half the measured."}, "notes": ["Local fields would lower the index and the absorption most for light polarised perpendicular to its layers. In our tests on four layered semiconductors, that index less the one within the layers was 0.2 to 0.6 too high, so a large birefringence may be half the real one, and a small one many times too small or of the wrong sign.", "The onsets share the error of HSE06's gap. In our tests on 19 crystals other than halides to which it gave over 6 eV, HSE06 missed the measured gap, mostly an edge of absorption, by 0.65 eV on average, and was usually too narrow.", "The remaining notes are on the crystal's structure and ground state.", "The gap in r²SCAN is typically 20 to 30% too narrow, by our tests."], "caution": "The crystal's structure or ground state is in some doubt; see the notes after the results.", "structure": {"cell": {"a": 4.626, "b": 8.158, "c": 9.262, "alpha": 93.99, "beta": 106.22, "gamma": 105.37}, "sites": [["Cs", "2i", 0.26, 0.177, 0.3673], ["H", "2i", 0.2773, 0.7038, 0.8955], ["P", "2i", -0.0537, 0.6021, 0.2575], ["P", "2i", 0.5328, 0.2287, 0.8527], ["O", "2i", 0.2225, 0.5856, 0.762], ["O", "2i", 0.0572, 0.7093, 0.4081], ["O", "2i", 0.2661, 0.3115, 0.8681], ["O", "2i", 0.228, 0.6105, 0.1844], ["O", "2i", 0.4255, 0.0767, 0.7352], ["O", "2i", 0.3129, 0.7994, 0.9854]], "relaxed_in": "r²SCAN", "starting_structure": "a guess, made by putting other elements into another crystal's structure, and relaxing or resizing it with learned potentials"}, "values": {"refractive_index_at_long_wavelengths": 1.52, "electronic_permittivity": 2.33, "refractive_index_at_589_nm": 1.53, "refractive_index_at_589_nm_by_polarisation": {"at 42° from b": 1.51, "at 17° from a": 1.52, "at 48° from b": 1.57}, "birefringence_at_long_wavelengths": 0.058, "birefringence_at_589_nm": 0.059, "abbe_number": 80, "onset_of_direct_absorption_at_1_per_μm_eV": 8.03, "onset_above_band_gap_eV": 0.79, "onset_of_direct_absorption_at_10_per_μm_eV": 9.26, "direct_absorption_at_589_nm_per_μm": 0, "efficiency_of_an_ideal_solar_cell_0.5_μm_thick_by_direct_absorption_percent": 0.0}, "ground_state": {"method": "r²SCAN", "program": "dft", "energy_above_hull_meV_per_atom": 0, "magnetic_order": "none"}, "notes_on_the_results": {"notes": ["Every transition is moved up by 1.10 eV, which makes the least direct gap 7.25 eV, as in HSE06. That is also its band gap, to within 0.02 eV.", "The transition across r²SCAN's least direct gap, at Γ, is forbidden or nearly so: its Kane energy 2|p|²/m is under 0.01 eV. The first transition at that point whose mean Kane energy is 1 eV or more lies 1.52 eV higher.", "Direct absorption that is under 1 per μm, but can still matter in a thick piece, begins at the least direct gap of 7.25 eV.", "Some polarisation reaches 1 per μm at 7.67 eV, and at 8.11 eV all of them do, a spread of 0.44 eV. The first polarisation lies at 29° from b and the last at 10° from c, 90° apart.", "Up to 14 eV, the mean ε₂, smoothed by 0.1 eV, has peaks of 2.5 at 11.0 eV and 2.5 at 12.6 eV.", "The remaining notes are on the crystal's structure and ground state.", "The crystal's relaxation moved far from the starting structure."]}, "run_times": {"this_property": ["HSE06 single point with band energies (20 atoms, 16 k-points, bands at 4 k-points): 14 s on 16 vCPUs (AMD EPYC).", "r²SCAN single point with independent-particle optics (20 atoms, 64 k-points, 127 bands, k·p interpolation between the k-points): 26 s on 16 vCPUs (AMD EPYC).", "r²SCAN single point with independent-particle optics (20 atoms, 64 k-points, 1 k-point for the optics, 45 empty bands): 15 s on 16 vCPUs (AMD EPYC).", "Together these used 15 vCPU-minutes."]}}